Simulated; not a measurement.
{"formula": "FeInCrF6", "space_group": "C2", "property": "band gap", "method": {"name": "HSE06, without phonons or spin–orbit coupling", "program": "dft", "known_error": "In our tests on 44 magnetic insulators of 3d metals, HSE06 missed the measured gap, mostly an edge of absorption, by 0.7 eV on average, and was usually too wide."}, "notes": ["The least direct gap is taken within one spin.", "HSE06's band edges were sought on its k-mesh, at points where the ground state's bands lie at or near their edges, and where its own levels pointed to a narrower gap. So a place that symmetry doesn't fix is usually taken from those bands, and is only rough.", "Excitations within a partly filled d shell can absorb light far below this gap.", "HSE06 with spin–orbit coupling isn't set up here for magnets.", "Spin–orbit coupling, which is left out, may change this gap.", "Coordinates of k are in the reciprocal axes of the conventional cell.", "The remaining notes are on the crystal's structure and ground state.", "The crystal's structure is within 0.1 Å of space group P312.", "r²SCAN+U can choose the wrong magnetic order, or give one to a crystal that really has none.", "With a U, an order of the d orbitals can distort a crystal far more than it really does."], "caution": "The crystal's structure or ground state is in some doubt; see the notes after the results.", "values": {"band_gap_eV": 3.18, "gap_type": "between opposite spins", "valence_top_at": "zone-boundary point k = (0.5, 0.5, 0)", "conduction_bottom_at": "near k = (0.66, 0, 0.34)", "least_direct_gap_eV": 3.93, "least_direct_gap_at": "zone-boundary point k = (0, 1, 0)", "band_gap_with_spin_orbit_eV": null, "sizes_of_the_largest_moments_within_atomic_spheres_μB": {"Fe": 3.51, "Cr": 2.44}}, "structure": {"cell": {"a": 5.353, "b": 9.336, "c": 5.893, "beta": 90.18}, "sites": [["Fe", "2a", 0, 0, 0], ["In", "2b", 0, 0.6639, 0.5], ["Cr", "2a", 0, 0.3327, 0], ["F", "4c", 0.1257, 0.1765, 0.8201], ["F", "4c", 0.1631, 0.4732, 0.8163], ["F", "4c", 0.1975, 0.8448, 0.8243]], "relaxed_in": "r²SCAN+U (U = 2.5 eV on Fe and 1 eV on Cr)", "starting_structure": "a calculated one from the Alexandria database"}, "ground_state": {"method": "r²SCAN+U", "program": "dft", "energy_above_hull_meV_per_atom": 43, "band_gap_eV": 2.39, "magnetic_order": "ferromagnetic", "kind_of_order_is_decided_in_this_method": false}, "notes_on_the_results": {"notes": ["The valence top is in the minority spin, and the conduction bottom in the other.", "The remaining notes are on the crystal's structure and ground state.", "The crystal's relaxation began in space group P312 with 9 atoms in the primitive cell, and didn't keep that symmetry.", "The magnetic order is undecided, since the lowest states are too close to rank with confidence.", "The gap depends on the order: in r²SCAN+U and on the same k-points, another state, with opposed spins and no net moment, has a gap that is 0.15 eV wider."]}, "run_times": {"this_property": ["HSE06 single point with band energies (9 atoms, 48 k-points, bands at 4 k-points, spin-polarised): 49 s on 16 vCPUs (AMD EPYC)."]}}